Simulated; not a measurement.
{"subject": "Diffusion of one Ta adatom on bare NiAl(110)", "series": ["Adatoms on bare NiAl(110), in which the adatom changes", "Ta adatoms on bare faces of compounds and semiconductors, in which the substrate changes"], "substrate": "The cell has Al₃₂Ni₃₂ and one adatom, in 11.43 × 9.90 Å at 125°, and is 21.6 Å high. The slab was cut from the bulk crystal, with 4 atomic layers. The lowest 2 are held at the bulk's places. Its lattice constants are r²SCAN+rVV10's. The clean slab was relaxed in each semilocal method, also from one random shake, which found nothing lower by over 0.02 eV.", "method": {"r²SCAN+rVV10": "Plane-wave PAW in the DFT code, with a cutoff of 510 eV (the middle of a smooth one), 3 × 3 k-points centred on Γ, Gaussian smearing of 0.15 eV extrapolated to zero, and a dipole correction. Spin is collinear, with a free moment. Each site and saddle is converged to 0.03 eV/Å on DFT's own forces, and each saddle's DFT curvature along its path is negative or nearly zero, unless a doubt says otherwise. Forces had an SCF tolerance of 1e-6 eV an atom, which is looser than the default. Each energy had the default, and the program's search for lower electronic states.", "rev-vdW-DF2": "Converged in the same way in the same cell, with a cutoff of 420 eV. Its points began at r²SCAN+rVV10's, and it had no search of its own for other sites or paths.", "RPBE": "Converged in the same way in the same cell, with a cutoff of 420 eV. Its points began at r²SCAN+rVV10's, and it had no search of its own for other sites or paths.", "search": "The learned potential PET-OMat-S v1.0.0 and then PET-OMAD-S v1.0.0, corrected to this case's 24 r²SCAN+rVV10 points, proposed the structures. From 5 unlike places it found 2 sites and traced 2 paths between sites. Exchange with the surface's atoms isn't covered. Every energy here is DFT's, but which sites a saddle joins, and the stability of each point in other directions, rest on that corrected potential.", "left_out": "The energies have no zero-point or thermal part, and no spin–orbit coupling. The cell is neutral, and the surface has no defects but those named."}, "known_errors": ["Against 87 measured barriers on flat faces, mostly of metals, r²SCAN+rVV10's median error is 26% (0.08 eV), more often too high than too low, which misses our mark of 20%. Between cases that share an adatom or a substrate and differ by over 0.1 eV, it has the right order in 169 of 186 pairs, with a mean error of 47% of the mean difference. The measurements have errors too, and those of different laboratories sometimes differ severalfold. Only 9 of them aren't on metals (Ge(001), Si(001), TiO2(110), graphene), and there the median error is 31% (0.09 eV), or 26% in PBEsol.", "Against 26 measured adsorption energies of metal atoms, nearly all on metals, r²SCAN+rVV10's median error is 26% (0.53 eV; always guessing the measured median gives 15%), and it binds too strongly in 21. That misses our mark of 10%.", "A harder search from other starts, begun on another potential, was made for 19 random cases of this sort (4 slower ones, on the less symmetric faces above all, had not ended, and may do worse). It changed 1 of 18 barriers by over 0.03 eV (+0.12 eV), and 3 more had a value in only one of the searches. Rearranged structures are only met by chance, and it met one over 0.1 eV below the usual search's lowest in 4 of those cases. In one its lowest site was 0.1 eV (3%) lower.", "Thicker or wider slabs of this sort weren't tried with an adatom."], "meanings": "An adsorption energy is from the clean slab and the free atom, and is negative where the atom binds. A barrier for hopping is the highest saddle on the lowest route that was found from the adatom's lowest site to a copy of it, less that site's energy. A structure counts as rearranged, and not as a site, if an atom of the slab has left its place, or if the adatom lies over 2 Å below where it would touch the slab from above (by covalent radii).", "energies_eV": {"barrier for hopping, in the easiest direction": {"r²SCAN+rVV10": 0.935, "rev-vdW-DF2": 0.879, "RPBE": 0.733}, "barrier for hopping, in any other direction": {"r²SCAN+rVV10": 1.056, "rev-vdW-DF2": 1.042, "RPBE": 0.926}, "adsorption energy": {"r²SCAN+rVV10": -5.3, "rev-vdW-DF2": -5.342, "RPBE": -4.536}}, "agreement_between_methods": ["The barrier for hopping spans 0.202 eV among these 3 methods, or 24% of their mean size.", "The adsorption energy spans 0.806 eV among these 3 methods, or 16% of their mean size.", "They agree on the sign of each energy that more than one of them gives."], "rates_per_second": {"about": "At 25, 100, 250 and 400 °C, for crossing one copy of that saddle from the site that its barrier counts from, by transition-state theory with no tunnelling or recrossing. Every method takes r²SCAN+rVV10's prefactors, which treat the adatom alone, on a held slab, as a quantum harmonic oscillator. The prefactors haven't been checked against measurements, and an error of 0.1 eV in a barrier changes a rate 49-fold at 25 °C and 5.6-fold at 400 °C.", "hopping, in the easiest direction": {"prefactor": "8.2e12, 8.1e12, 8.1e12, 8.1e12 (from vibrations of 3.1, 3.4 and 4.5 THz at the site, and 1.3 and 4.7 THz across the saddle)", "r²SCAN+rVV10": "1.3e-3, 1.9e0, 8.0e3, 8.1e5", "rev-vdW-DF2": "1.1e-2, 1.1e1, 2.8e4, 2.1e6", "RPBE": "3.3e0, 1.0e3, 7.0e5, 2.6e7", "fastest_over_slowest": "2.6e3, 5.3e2, 88, 33"}, "hopping, in any other direction": {"prefactor": "4.6e12, 4.6e12, 4.5e12, 4.5e12 (from vibrations of 3.1, 3.4 and 4.5 THz at the site, and 2.5 and 4.2 THz across the saddle)", "r²SCAN+rVV10": "6.5e-6, 2.5e-2, 3.0e2, 5.6e4", "rev-vdW-DF2": "1.1e-5, 3.9e-2, 4.2e2, 7.2e4", "RPBE": "1.0e-3, 1.4e0, 5.4e3, 5.3e5", "fastest_over_slowest": "1.6e2, 57, 18, 9.4"}}, "routes_in_r²SCAN+rVV10": {"barrier for hopping, in the easiest direction": "The route runs along [001]. On the corrected potential the route has 1 move, of 2.9 Å, and advances by (2.9, 0.0) Å.", "barrier for hopping, in any other direction": "The route runs across [001]. On the corrected potential the route has 2 moves, of 2.5 and 2.4 Å, and advances by (0.0, 4.0) Å."}, "sites_and_saddles_in_r²SCAN+rVV10": {"lowest site": {"nearest_neighbours_A": "2 Ni at 2.30, 2 Al at 2.62", "height_over_the_clean_slab's_outermost_atom_A": 1.49, "most_displaced_atom_of_the_slab": "Ni, by 0.30 Å", "adatom's_Bader_charge_e": -0.22, "adatom's_Hirshfeld_moment_muB": 0.0, "change_in_the_work_function_eV": -0.95, "atoms_around_the_adatom_A": "Ta 0.00 0.00 0.00; Ni 1.70 0.00 -1.55; Ni -1.70 0.00 -1.55; Al 0.00 2.14 -1.52; Al 0.00 -2.14 -1.52; Al 0.00 0.00 -3.43; Al 2.88 2.05 -1.46; Al 2.88 -2.05 -1.46; Al -2.88 2.05 -1.46; Al -2.88 -2.05 -1.46"}, "saddle of the hop in the easiest direction": {"energy_over_the_lowest_site_eV": 0.935, "nearest_neighbours_A": "1 Ni at 2.18", "height_over_the_clean_slab's_outermost_atom_A": 1.65, "most_displaced_atom_of_the_slab": "Ni, by 0.34 Å", "adatom's_Bader_charge_e": 0.29, "adatom's_Hirshfeld_moment_muB": 1.69, "cell's_moment_muB": 1.89, "change_in_the_work_function_eV": -0.88, "adatom's_rough_share_of_the_motion_along_the_path": 0.83, "atoms_around_the_adatom_A": "Ta 0.00 0.00 0.00; Ni 0.00 0.00 -2.18; Al -1.41 2.07 -1.57; Al 1.41 2.07 -1.57; Al -1.41 -2.07 -1.57; Al 1.41 -2.07 -1.57; Ni -2.72 0.00 -1.75; Ni 2.72 0.00 -1.75; Al 1.54 0.00 -3.84; Al -1.54 0.00 -3.84"}, "saddle of the hop in another direction": {"energy_over_the_lowest_site_eV": 1.056, "nearest_neighbours_A": "1 Ni at 2.29, 2 Al at 2.56", "height_over_the_clean_slab's_outermost_atom_A": 1.73, "most_displaced_atom_of_the_slab": "Al, by 0.22 Å", "adatom's_Bader_charge_e": -0.25, "adatom's_Hirshfeld_moment_muB": 1.41, "cell's_moment_muB": 1.74, "change_in_the_work_function_eV": -0.93, "adatom's_rough_share_of_the_motion_along_the_path": 0.62, "atoms_around_the_adatom_A": "Ta 0.00 0.00 0.00; Ni 0.00 1.35 -1.85; Al -1.60 -0.78 -1.85; Al 1.60 -0.78 -1.84; Ni 0.00 -2.62 -1.76; Ni -2.88 1.32 -1.88; Ni 2.88 1.32 -1.89; Ni 0.00 -0.69 -3.83; Al -1.41 3.32 -1.71; Al 1.41 3.32 -1.71"}}, "clean_surface": {"work_function_eV": {"r²SCAN+rVV10": 4.87, "rev-vdW-DF2": 4.87, "RPBE": 4.61}, "top_layer's_d_band_centre_from_the_Fermi_level_eV": {"r²SCAN+rVV10": {"Ni": -1.64}}}, "free_atom": {"moment_muB": {"r²SCAN+rVV10": 3.0, "rev-vdW-DF2": 3.0, "RPBE": 3.0}}, "run_times": ["r²SCAN+rVV10 relaxation of a clean slab (64 atoms): 407 s on 16 vCPUs (AMD EPYC).", "search for sites and paths on the learned potential PET-OMat-S v1.0.0 (65 atoms): 54 s on 8 vCPUs (Intel Xeon).", "r²SCAN+rVV10 single points that steer the search in the DFT code, 3 runs (65 atoms): 15 to 16 s each on one H100.", "search for sites and paths on the learned potential PET-OMAD-S v1.0.0, corrected to the DFT points so far, 2 runs (65 atoms): 191 to 255 s each on 8 vCPUs (AMD EPYC).", "r²SCAN+rVV10 points that settle a minimum, and its search for lower states, in the DFT code (65 atoms): 41 s on one H100.", "r²SCAN+rVV10 points that settle a saddle, and its search for lower states, in the DFT code, 2 runs (65 atoms): 45 to 147 s each on one H100.", "r²SCAN+rVV10 single point of a clean slab, with the search for lower states, in the DFT code (64 atoms): 502 s on 16 vCPUs (AMD EPYC).", "r²SCAN+rVV10 states of a free atom in the DFT code (1 atoms): 64 s on 8 vCPUs (AMD EPYC).", "r²SCAN+rVV10 single points for the adatom's vibrations in the DFT code, 3 runs (65 atoms): 19 to 38 s each on one H100.", "rev-vdW-DF2 relaxation of a clean slab, 2 runs (64 atoms): 36 to 160 s each on 16 vCPUs (AMD EPYC).", "rev-vdW-DF2 single point of a clean slab, with the search for lower states, in the DFT code (64 atoms): 246 s on 16 vCPUs (Intel Xeon).", "rev-vdW-DF2 states of a free atom in the DFT code (1 atoms): 31 s on 8 vCPUs (AMD EPYC).", "rev-vdW-DF2 points that settle a minimum, and its search for lower states, in the DFT code (65 atoms): 28 s on one H100.", "rev-vdW-DF2 points that settle a saddle, and its search for lower states, in the DFT code, 2 runs (65 atoms): 38 to 42 s each on one H100.", "RPBE relaxation of a clean slab, 2 runs (64 atoms): 27 to 177 s each on 16 vCPUs (AMD EPYC).", "RPBE single point of a clean slab, with the search for lower states, in the DFT code (64 atoms): 148 s on 16 vCPUs (AMD EPYC).", "RPBE states of a free atom in the DFT code (1 atoms): 17 s on 8 vCPUs (AMD EPYC).", "RPBE points that settle a minimum, and its search for lower states, in the DFT code (65 atoms): 28 s on one H100.", "RPBE points that settle a saddle, and its search for lower states, in the DFT code, 2 runs (65 atoms): 33 to 41 s each on one H100."]}